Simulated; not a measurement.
{"formula": "Ti4Mn3Pt", "space_group": "Pmmm", "property": "magnetocrystalline anisotropy and orbital moments", "method": {"name": "r²SCAN with spin–orbit coupling, in the projected form, by second variation, summed by tetrahedra", "program": "dft", "known_error": "On 20 ferromagnetic metals in our tests, given their measured structures and orders, it had the measured easy direction for 16 and the anisotropy constant within a factor of two for 10, but another order can reverse its sign. r²SCAN has no unique form for spins that can tilt. On 60 random magnets with small cells, in the DFT code but with smearing, older PAW data and coarser k-meshes, the spin–orbit part in its multicollinear form, which we trust less, differed from the projected form's by a median of 21%, and had the other sign for 6. In the projected form, second variation came within 10% of self-consistent runs for 56 of the 58 of those that had both."}, "notes": ["With so heavy an element, second variation can be a third off a self-consistent result.", "The anisotropy is for 0 K, and includes the dipolar energy. We haven't tested the orbital moments against measurements.", "An element's sites are numbered as they come in the structure.", "The remaining notes are on the crystal's structure and ground state.", "r²SCAN can give a metal moments that are too large, or that the real one lacks, and can choose the wrong order."], "structure": {"cell": {"a": 3.048, "b": 4.33, "c": 8.391}, "sites": [["Ti", "1a", 0, 0, 0], ["Ti", "1c", 0, 0, 0.5], ["Ti", "2r", 0, 0.5, 0.2347], ["Mn", "1f", 0.5, 0.5, 0], ["Mn", "2s", 0.5, 0, 0.2507], ["Pt", "1h", 0.5, 0.5, 0.5]], "relaxed_in": "r²SCAN", "starting_structure": "a calculated one from the Alexandria database"}, "values": {"anisotropy_constant_MJ_per_m3": 0.44, "anisotropy_energy_meV_per_magnetic_atom": 0.1, "easy_axis": "c", "hard_axis": "b", "direction_is_clear_of_the_k_point_error": true, "spin_magnetisation_T": 0.09, "orbital_moments_μB": {"spins along c": {"Ti1": -0.012, "Ti2": 0.003, "Ti3": -0.014, "Mn1": 0.02, "Mn2": 0.018}, "spins along a": {"Ti1": -0.017, "Ti2": -0.02, "Ti3": -0.012, "Mn1": 0.016, "Mn2": 0.019}}}, "ground_state": {"method": "r²SCAN", "program": "dft", "energy_above_hull_meV_per_atom": null, "magnetic_order": "ferrimagnetic"}, "notes_on_the_results": {"notes": ["Spin–orbit coupling is added to the collinear state by second variation. In r²SCAN the spin moments within atomic spheres are Ti1 −0.53, Ti2 −0.49, Ti3 −0.48, Mn1 0.95, Mn2 1.35 μB. The magnetic atoms are taken to be those of Mn1 and Mn2.", "The easiest direction is c. Spins along a cost 0.102 meV per magnetic atom more, and along b, the hardest, 0.144. The barrier between the first two is K = 0.44 MJ/m³, to within about 0.06 from the k-points and how they are summed.", "In meV per magnetic atom, the energy along a less that along c is made of +0.096 from spin–orbit coupling in second variation with smearing, +0.008 from removing the smearing and −0.002 from the dipolar fields between the atoms (without a sample's shape). Half the change in each element's spin–orbit energy is Ti −0.009, Mn −0.023, Pt +0.140. That splits what two elements cause together equally between them, and would add up to the first part if second order were exact.", "Orbital moments are means over a site's atoms, projected on orthogonalised (Löwdin) atomic orbitals, in second variation, and positive where parallel to the atom's spin.", "The anisotropy field 2|K|/M would be 11.9 T and the hardness 8.00, but no field, magnetic hardness or energy product is given as a value where μ₀M is under 0.2 T.", "The dipolar part is summed over the spin density of the run without spin–orbit coupling. It leaves out each atom's field on itself, taking an atom to be all the points that lie nearest to it.", "In its projected form, r²SCAN sees the spin density only along the direction that is being tested, so a tilt of the spins away from that direction has no exchange field.", "The finest k-mesh has 13,230 points. The directions' energies are summed on it by tetrahedra, which have no smearing but converge more slowly with the k-mesh. The density, the spin and orbital moments and the elements' shares have a Gaussian smearing of 0.1 eV. The PAW data and the cutoff, of 627 eV, are the defaults of the DFT code.", "The remaining notes are on the crystal's structure and ground state.", "The energy above the hull isn't given."]}, "run_times": {"this_property": ["r²SCAN single point (8 atoms, 490 k-points, spin-polarised): 53 s on 4 vCPUs (Intel Xeon).", "NumPy and SciPy, dipolar sum over the spin density: 6 s on 4 vCPUs (Intel Xeon).", "r²SCAN single point with force-theorem magnetic anisotropy, continued from the converged state, 2 runs (8 atoms, 490 k-points, spin-polarised): 7.4 min (3,920-point k-mesh for the non-self-consistent bands) and 16 min (13,230-point k-mesh for the non-self-consistent bands) on 4 vCPUs (Intel Xeon).", "Together these used 97 vCPU-minutes."]}}